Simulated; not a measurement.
{"formula": "Nb3Ge", "space_group": "Pm-3n", "property": "a calculation that gave no result", "of": "the elastic constants, and the bulk, shear and Young's moduli, in HSE06", "method": {"name": "small strains in HSE06, starting from the crystal as relaxed in HSE06", "program": "dft", "in_general": "The crystal is relaxed in HSE06, with D3 dispersion if its ground state is in HSE06+D3 or has layers, chains or molecules, and strained slightly along each independent direction, in its magnetic order. Each cell's atoms are relaxed on a coarse k-mesh, and r²SCAN's change of stress on a fine one corrects for that, except in magnetic, correlated or nearly gapless insulators. The moduli are Hill's means at 0 K. The DFT code relaxes the crystal and each strained cell's atoms, and gives the stresses. Our own scripts combine them and fit the constants."}, "notes": ["Its times may leave out other runs that it had begun."], "structure": {"cell": {"a": 5.129}, "sites": [["Nb", "6c", 0.25, 0, 0.5], ["Ge", "2a", 0, 0, 0]], "relaxed_in": "HSE06", "starting_structure": "a calculated one from the Materials Project"}, "notes_on_the_results": {"notes": ["The electrons did not reach self-consistency."]}, "run_times": {"this_calculation": ["r²SCAN relaxation in a fixed cell for the elastic constants (8 atoms, 13×13×13 k-mesh, spin-polarised, 1 step): 15 s on 16 vCPUs (AMD EPYC).", "r²SCAN relaxation in a fixed cell for the elastic constants, with its SCF unconverged, 4 runs (8 atoms, 13×13×13 k-mesh, spin-polarised, 2 steps): 3.7 to 16 min each on 16 vCPUs, summing to 45 min.", "Together these used 12 vCPU-hours."]}}